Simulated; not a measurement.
{"formula": "LaTaSi", "space_group": "P4/nmm", "property": "a calculation that gave no result", "of": {"calculation": "the spins' linear response", "settings": {"transition": "Néel", "functional": "r2SCAN"}}, "method": {"name": "the spins' linear response, for the crystal as relaxed in r²SCAN", "program": "dft"}, "notes": ["The remaining notes are on the crystal's structure and ground state.", "r²SCAN can give a metal moments that are too large, or that the real one lacks, and can choose the wrong order."], "caution": "The crystal's structure or ground state is in some doubt; see the notes after the results.", "structure": {"origin_choice": 2, "cell": {"a": 4.06, "c": 8.467}, "sites": [["La", "2c", 0.25, 0.25, 0.3489], ["Ta", "2a", 0.75, 0.25, 0], ["Si", "2c", 0.25, 0.25, 0.7912]], "relaxed_in": "r²SCAN", "starting_structure": "a calculated one from the Alexandria database"}, "ground_state": {"method": "r²SCAN", "program": "dft", "energy_above_hull_meV_per_atom": 40, "magnetic_order": "antiferromagnetic"}, "notes_on_the_results": {"notes": ["The calculation in r²SCAN gave no ordering temperature. The response couldn't be completed, as happens where a moment dies on the finer mesh or the state is unstable, so there are no values.", "The remaining notes are on the crystal's structure and ground state.", "In its magnetic order, a distortion strains the crystal by up to 0.5% and shifts atoms by up to 0.01 Å, which is averaged out in the structure that is given."]}, "run_times": {"this_calculation": ["r²SCAN single point (12 atoms, 60 k-points, spin-polarised, light settings): 18 s on 4 vCPUs (AMD EPYC).", "r²SCAN single point with exchange couplings, stopped by an error (12 atoms, 324 k-points, spin-polarised): 2.0 min on 16 vCPUs (AMD EPYC).", "Together these used 33 vCPU-minutes."]}}